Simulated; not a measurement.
{"formula": "ZnTiN2", "space_group": "P3m1", "property": "surface energy and band edges", "of": {"face": "(2 0 -2 1)", "terminations": ["N, with Zn at 0.48 Å beneath it as cut", "N, with Ti at 0.54 Å beneath it as cut"]}, "method": {"name": "r²SCAN on a slab", "program": "dft"}, "notes": ["The cut parts a slightly buckled plane of atoms, and a face that ends in the whole plane can have very different values.", "The cut breaks 12.2 Ti–N (2.00 to 2.18 Å) and 9.1 Zn–N (2.07 Å) bonds per nm², for the two new faces together.", "The slab's two sides differ, so its energy and stress are their means, and any pair of numbers is in the order of the terminations.", "The slab is bare and stoichiometric. A learned potential (PET-OMat) chose its cut.", "The remaining notes are on the crystal's structure and ground state.", "The gap in r²SCAN is typically 20 to 30% too narrow, by our tests."], "caution": "Some of these results are doubtful; see the notes after them.", "values": {"mean_surface_energy_J_per_m2": null, "ionisation_energy_eV": null, "electron_affinity_eV": null}, "structure": {"cell": {"a": 3.065, "c": 5.201}, "sites": [["Zn", "1a", 0, 0, 0], ["Ti", "1b", "1/3", "2/3", 0.4513], ["N", "1a", 0, 0, 0.6289], ["N", "1c", "2/3", "1/3", 0.205]], "relaxed_in": "r²SCAN", "starting_structure": "a calculated one from the Alexandria database", "slab": {"atoms": 48, "thickness_A": 15.4, "surface_cell": {"a": 3.07, "b": 10.84, "gamma": 81.9}}}, "ground_state": {"method": "r²SCAN", "program": "dft", "energy_above_hull_meV_per_atom": 44, "magnetic_order": "none"}, "notes_on_the_results": {"notes": ["As cut, the slab has an electric field inside, from a polar cut or from charge that passes between its sides, and it wasn't relaxed. Another termination of this face needn't have one. Such a field tilts a slab's levels, and makes its energy depend on its thickness. So its figures are unreliable, and none is given as a value.", "The remaining notes are on the crystal's structure and ground state.", "The crystal lies 44 meV per atom above another structure of this formula, one from the Materials Project in space group Pna2_1."], "on_the_method": {"known_error": "None applies, since it gives no value."}}, "run_times": {"this_property": ["The learned potential PET-OMat, first guess at the structure, which DFT may not use (4 atoms): 14 s on 4 vCPUs (AMD EPYC).", "The learned potential PET-OMat, screening and relaxations of candidate slabs, 5 runs (at most 128 atoms): from 45 s (1 face) to 3.5 min (12 faces) on 16 vCPUs (AMD EPYC), summing to 9.1 min.", "r²SCAN single point, 8 runs (cell with vacuum): from 15 s (48 atoms, 14 k-points) to 1.7 min (40 atoms, 162 k-points) on 16 vCPUs, summing to 6.0 min.", "r²SCAN single point, 10 runs: from 5 s (4 atoms, 256 k-points) to 2.1 min (4 atoms, 4,950 k-points) on 4 vCPUs (Intel Xeon), summing to 6.7 min.", "r²SCAN relaxation in a fixed cell, 2 runs (16 k-points, cell with vacuum): 21 s (28 atoms, 7 steps) and 50 s (44 atoms, 9 steps) on 16 vCPUs (Intel Xeon).", "r²SCAN single point with band energies (44 atoms, 16 k-points, bands at 38 k-points, cell with vacuum): 58 s on 16 vCPUs (Intel Xeon).", "r²SCAN single point with band energies, 2 runs (4 atoms, bands at 1 k-point): 5 s (196 k-points) and 6 s (375 k-points) on 4 vCPUs (Intel Xeon).", "HSE06 single point with band energies (4 atoms, 375 k-points, bands at 2 k-points): 11 s on 16 vCPUs (AMD EPYC).", "HSE06 single point (28 atoms, 9 k-points, cell with vacuum): 38 s on 16 vCPUs (Intel Xeon).", "Together these used 5.3 vCPU-hours.", "These runs were for 5 cuts of its faces together."]}}